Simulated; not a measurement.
{"formula": "LiTl3Np2Te6", "space_group": "C2/m", "property": "electric field gradients and quadrupole couplings", "method": {"name": "r²SCAN+rVV10", "program": "dft", "known_error": "In our tests on 74 crystals, none a known magnet or with a U, 83 quadrupole couplings lay typically 10% from the measured ones, but small ones can be far off, and in four salts with nearly degenerate d orbitals Fe's Mössbauer splittings were mostly 1.6 to 3 times too large."}, "notes": ["The gradients are for atoms at rest. Vzz is the tensor's principal value of largest size. A coupling is the size of eQVzz/h, for the isotope's tabulated quadrupole moment Q (Stone, IAEA, INDC(NDS)-0833, 2021). A site's number counts its element's sites in the structure's order.", "Spin–orbit coupling is left out, which can move the gradients at and beside Tl, Np and Te. In our tests it moved some heavy elements' by next to nothing, and Bi's in Bi₂Se₃ by over half.", "We haven't compared a gradient at Tl1 and Tl2 with measurement, so the known error doesn't cover it.", "The gradients are those of the magnetic state, whose order, uneven filling of the orbitals or slight distortion can give a site a gradient or an asymmetry that the structure's symmetry forbids. Where it makes a site's atoms differ, the largest is given. An NQR line leaves out the hyperfine field of that order, which would split it.", "The remaining notes are on the crystal's structure and ground state.", "A partly filled 5f shell has several states in r²SCAN, and a calculation can end in one that is up to 0.1 eV per atom above the lowest, with another gap and another ranking of the magnetic orders.", "The ground state's moments on neptunium are the spins alone, without the orbital moments that spin–orbit coupling brings. The real moments on neptunium, and their order, may be quite different, or they may vanish.", "With moments on an open 5f shell, the gap in r²SCAN+rVV10 was typically one to two thirds of HSE06's in our tests, both without spin–orbit coupling, which may narrow them.", "With spin–orbit coupling a gap in r²SCAN+rVV10 is usually too narrow, so it needn't be nearer the real one than the gap without.", "r²SCAN+rVV10 can choose the wrong magnetic order, or give one to a crystal that really has none."], "caution": "Some of these results are doubtful; see the notes after them.", "values": {"sites": {"Li": {"Vzz_1e21_V_per_m2": -0.014, "asymmetry": 0.1, "Vzz_axis": "towards a neighbouring Te", "isotope": "7Li", "quadrupole_coupling_size_MHz": 0.013, "highest_NQR_line_MHz": 0.007}, "Tl1": {"Vzz_1e21_V_per_m2": -6.6, "asymmetry": 0.4}, "Tl2": {"Vzz_1e21_V_per_m2": 4.38, "asymmetry": 0.9}, "Np": {"Vzz_1e21_V_per_m2": null}, "Te1": {"Vzz_1e21_V_per_m2": 5.98, "asymmetry": 0.1}, "Te2": {"Vzz_1e21_V_per_m2": 6.32, "asymmetry": 0.21}}}, "structure": {"cell": {"a": 7.632, "b": 13.215, "c": 8.423, "beta": 107.44}, "sites": [["Li", "2a", 0, 0, 0], ["Tl", "2d", 0, 0.5, 0.5], ["Tl", "4h", 0, 0.1644, 0.5], ["Np", "4g", 0, 0.3328, 0], ["Te", "4i", 0.2682, 0, 0.7901], ["Te", "8j", 0.2428, 0.1705, 0.2174]], "relaxed_in": "r²SCAN+rVV10", "starting_structure": "a calculated one from the Alexandria database"}, "ground_state": {"method": "r²SCAN+rVV10", "program": "dft", "energy_above_hull_meV_per_atom": 49, "magnetic_order": "antiferromagnetic"}, "notes_on_the_results": {"notes": ["In 10²¹ V/m², Vzz comes out as +1.65 (asymmetry 0.20) at Np. That isn't given as a value, since the f shell may be partly filled, and this calculation can't be relied on for which of its orbitals are filled.", "Where the asymmetry is near 1, Vzz's sign and axis say little."]}, "run_times": {"this_property": ["r²SCAN+rVV10 single point with electric field gradients (12 atoms, 100 k-points, spin-polarised): 2.2 min on 16 vCPUs (Intel Xeon)."]}}